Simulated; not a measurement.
{"formula": "RbBiMgSe3", "space_group": "P2_1/m", "property": "orbital make-up of the electronic states", "method": {"name": "r²SCAN+rVV10, with Löwdin's projections of the states", "program": "our DFT code", "known_error": "In our tests on 61 crystals, our DFT code and VASP agreed within 0.05 eV on a centre and 1 point on a share nine times in ten, but another choice of orbitals often changes a share by 10 to 60% of itself, and typically moves a centre by 0.1 eV, or by 0.3 for an early metal's d and 0.7 for a metal's p."}, "notes": ["Our DFT code projects the states on free atoms' orbitals, made orthogonal by Löwdin's method, and our own script averages over energy, so counts and shares are approximate.", "A shell's centre is the mean energy of the middle 80% of its filled states, over all its element's atoms, and its marks are the means around their 10% and 90% points. Its count includes its share of the bonds, so a formally empty shell has one too.", "Energies are from the valence-band top, and states are counted down to −17 eV. A shell may have gaps between its marks, so its centre is a mean and needn't be a level. Weight in a distant band can pull a mark far out, and the centre too.", "The shares of the highest filled and the lowest empty state are means over any states that are degenerate with them. Those within 0.3 eV can differ, since a flatter band nearby can outweigh that state.", "The rest of the states lies in shells that aren't named, such as most elements' outer s, or in no orbital, as between the atoms. Most metals' empty p shells aren't projected on, so their neighbours' counts and shares take in part of that weight.", "These states are calculated without spin–orbit coupling, which would split Bi 6p, Rb 4p and Se 4p.", "The remaining notes are on the crystal's structure and ground state.", "Without spin–orbit coupling, the gap in r²SCAN+rVV10 of a compound of Pb, Bi or Po can be far wider than the real one, as it is in PbTe and Bi₂Te₃.", "With spin–orbit coupling a gap in r²SCAN+rVV10 is usually too narrow, so it needn't be nearer the real one than the gap without."], "values": {"filled_shells": {"Rb 4p": {"electrons_per_atom": 6.0, "centre_eV": -10.43, "lower_mark_eV": -10.5, "upper_mark_eV": -10.4}, "Bi 6s": {"electrons_per_atom": 2.0, "centre_eV": -9.78, "lower_mark_eV": -13.0, "upper_mark_eV": -3.2}, "Bi 6p": {"electrons_per_atom": 2.3, "centre_eV": null, "lower_mark_eV": null, "upper_mark_eV": -1.7}, "Se 4p": {"electrons_per_atom": 5.0, "centre_eV": -1.61, "lower_mark_eV": -3.4, "upper_mark_eV": -0.5}}, "shares_within_0.3_eV_of_the_valence_band_top_percent": {"Se 4p": 86, "Bi 6s": 10, "Bi 6p": 1, "the rest": 3}, "shares_within_0.3_eV_of_the_conduction_band_bottom_percent": {"Bi 6p": 61, "Se 4p": 18, "the rest": 21}, "shares_of_the_highest_filled_state_percent": {"Se 4p": 87, "Bi 6s": 10, "Bi 6p": 1, "the rest": 2}, "shares_of_the_lowest_empty_state_percent": {"Bi 6p": 60, "Se 4p": 14, "the rest": 26}}, "structure": {"cell": {"a": 9.398, "b": 4.282, "c": 9.947, "beta": 106.53}, "sites": [["Rb", "2e", 0.2004, 0.25, 0.2359], ["Bi", "2e", 0.6654, 0.25, 0.127], ["Mg", "2e", 0.0904, 0.25, 0.6103], ["Se", "2e", 0.1202, 0.25, 0.8731], ["Se", "2e", 0.545, 0.25, 0.8406], ["Se", "2e", 0.8077, 0.25, 0.4736]], "relaxed_in": "r²SCAN+rVV10", "starting_structure": "a calculated one from the Alexandria database"}, "ground_state": {"method": "r²SCAN+rVV10", "program": "our DFT code", "energy_above_hull_meV_per_atom": 34, "magnetic_order": "none"}, "notes_on_the_results": {"notes": ["Part of Bi 6p lies far down, among the s bands, which pull its lower mark down to −10.0 eV, and can pull its centre too, which comes out at −3.39 eV, so neither is given as a value.", "The highest energy at which Rb 4p holds most of the states is −10.32 eV, and the next band begins 0.25 eV above that."]}, "run_times": {"this_property": ["Our DFT code, r²SCAN+rVV10 single point with density of states (12 atoms, 54 k-points, 468-point k-mesh for the density of states): 55 s on 16 vCPUs (Intel Xeon)."]}}